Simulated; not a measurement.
{"reaction": "Si(NMe2)3(OSiMe3) → Si(NMe2)3 + OSiMe3", "what": "Loss of OSiMe3 from tris(dimethylamino)(trimethylsiloxy)silane as a radical, in the gas", "ligands": {"NMe2": "dimethylamido", "OSiMe3": "trimethylsiloxo"}, "about": "Each species is calculated as one uncharged molecule in vacuum, in its lowest form found, whatever its form in a real solid, liquid or vapour. Molecules are chosen to fill series, and some have never been made.", "series": ["Loss of OSiMe3 from M(NMe2)3(OSiMe3) as a radical, in the gas", "Loss of X from Si(NMe2)3X as a radical, in the gas", "Loss of OSiMe3 from Si(OSiMe3)Z3 as a radical, in the gas"], "method": {"program": "The DFT code, in Gaussian basis sets, with all electrons and scalar relativity (X2C).", "structures": "Shapes, conformers and spins were searched with the learned potential OrbMol-v2. The lowest few of each spin were then relaxed in PBE0-D3(BJ), which also gave the harmonic vibrations. That used x2c-TZVPPall on C and H, and the energies' basis on other atoms.", "energies": "Single points on those structures, each with a search for lower electronic states, in x2c-TZVPPall (quadruple zeta from K on) with added diffuse functions, and with no counterpoise correction. Open shells are unrestricted, and so is a singlet where that lowers it. Each species has the spin that is lowest in ωB97M-V, which is the main method. ωB97M(2) is a double hybrid.", "CCSD(T)": "On restricted Hartree–Fock orbitals, in x2c-TZVPPall, plus MP2's change on going to x2c-QZVPPall with added diffuse functions. Hf to Hg instead have cc-pwCVTZ-PP and cc-pwCVQZ-PP, with core potentials. The valence is correlated, with any shells just under it, and the rest is frozen. It isn't extrapolated to a complete basis.", "thermal_terms": "An ideal gas at 1 bar, of rigid rotors with PBE0-D3(BJ)'s unscaled harmonic vibrations. The entropy of modes under about 100 cm⁻¹ is damped by Grimme's formula. Only one conformer counts, so entropies and free energies of floppy molecules are rough. All the methods share these terms, and the spin–orbit shift.", "charges_and_bond_orders": "Intrinsic charges and spin populations come from the DFT code's own form of intrinsic atomic orbitals, and bond orders are Wiberg–Mayer indices in similar orbitals.", "spin_orbit_coupling": "Only degenerate radicals' first-order lowering is counted, from their PBE0 orbitals, or for a free atom from the DFT code's built-in PBE atom."}, "check_against_measurements": "This reaction counts as unchecked, as the check had too few cases like it. On 36 measured main-group bond enthalpies (nearly all to H, halogens or alkyls, and none of them to Ga or In), ωB97M-V is off by a mean of 10 kJ/mol (3.1%), and passes the marks that were set beforehand.", "check_of_the_search": "Of 139 random reactions that were searched again, with 2.5 times the effort and other random starts, 0 of 263 species and 2 of 32 saddles came out over 4 kJ/mol lower. The largest fall in a barrier was 41 kJ/mol (13%). The reaction enthalpies moved by a mean of 0.1 kJ/mol (0.04%). That leaves out 1 whose repeat hadn't ended.", "products_less_reactants": {"enthalpy_at_298_K_kJ_per_mol": {"ωB97M-V": 594.3, "PBE0-D3(BJ)": 560.5, "r²SCAN-D4": 550.2, "ωB97M(2)": 591.0, "CCSD(T)": 595.0}, "agreement": "The 5 values agree on its sign. They span 45 kJ/mol, or 8% of ωB97M-V's.", "its_parts_kJ_per_mol": {"ωB97M-V electronic energy": 606.4, "spin–orbit shift": -0.7, "PBE0-D3(BJ) zero-point energy": -14.0, "heating to 298 K": 2.7}, "PBE0-D3(BJ)_entropy_at_298_K_J_per_mol_K": 213, "ωB97M-V_Gibbs_energy_at_1_bar_kJ_per_mol": {"298 K": 531, "500 K": 486, "700 K": 441}, "D3(BJ)_dispersion's_part_of_PBE0's_value_kJ_per_mol": 28.8}, "the_broken_bond_in_PBE0-D3(BJ)": {"ligand": "OSiMe3", "distances_Å": {"Si–O": 1.634}, "bond_order": 0.75, "relaxed_force_constant_N_per_m": 462, "ligand's_intrinsic_charge_e": -0.46, "ligand's_Bader_charge_e": -0.83, "electronic_energy_to_part_the_unrelaxed_fragments_kJ_per_mol": 582, "their_relaxation_afterwards_kJ_per_mol": {"the rest": -6, "the ligand": -4}}, "ceilings_on_the_rate": {"method": "A rough ceiling, as no path was searched: the equilibrium constant, times the rate at which the two products would rejoin if every collision of hard spheres 5 Å across did so, and at most kT/h. A barrier to rejoining, a change of spin or the need to line up makes the real rate lower, perhaps by powers of ten. It's the forward rate alone, in the high-pressure limit, so a small molecule at a reactor's pressure can be far slower, and a surface far faster. The rates aren't checked against measurements, and an error of 10 kJ/mol changes one 8-fold at 300 °C. The methods share their entropies, whose error can be tenfold too, and isn't in the spread.", "200 °C": {"log10_of_the_rate_per_s": {"ωB97M-V": -44.6, "PBE0-D3(BJ)": -40.9, "r²SCAN-D4": -39.7, "ωB97M(2)": -44.2, "CCSD(T)": -44.7}, "spread_across_methods_in_powers_of_ten": 4.9, "in_ωB97M-V": {"set_by": "the products' parting", "ΔH_kJ_per_mol": 593, "log10_of_the_prefactor_of_exp(−ΔH/RT)_per_s": 20.9}}, "300 °C": {"log10_of_the_rate_per_s": {"ωB97M-V": -33.1, "PBE0-D3(BJ)": -30.1, "r²SCAN-D4": -29.1, "ωB97M(2)": -32.8, "CCSD(T)": -33.2}, "spread_across_methods_in_powers_of_ten": 4.1, "in_ωB97M-V": {"set_by": "the products' parting", "ΔH_kJ_per_mol": 592, "log10_of_the_prefactor_of_exp(−ΔH/RT)_per_s": 20.8}}, "400 °C": {"log10_of_the_rate_per_s": {"ωB97M-V": -25.1, "PBE0-D3(BJ)": -22.5, "r²SCAN-D4": -21.7, "ωB97M(2)": -24.8, "CCSD(T)": -25.1}, "spread_across_methods_in_powers_of_ten": 3.5, "in_ωB97M-V": {"set_by": "the products' parting", "ΔH_kJ_per_mol": 591, "log10_of_the_prefactor_of_exp(−ΔH/RT)_per_s": 20.8}}}, "species": [{"species": "Si(NMe2)3(OSiMe3)", "name": "tris(dimethylamino)(trimethylsiloxy)silane", "formula": "C9H27N3OSi2", "spin": "singlet", "starts_relaxed": {"by the learned potential": 40, "by DFT, until clearly higher": 2}, "in_PBE0-D3(BJ)": {"bonds_to_the_centre": [{"ligand": "NMe2", "count": 3, "distances_Å": {"Si–N": 1.716}, "bond_order": 0.82, "relaxed_force_constant_N_per_m": 423, "ligand's_intrinsic_charge_e": -0.37}, {"ligand": "OSiMe3", "count": 1, "distances_Å": {"Si–O": 1.634}, "bond_order": 0.75, "relaxed_force_constant_N_per_m": 462, "ligand's_intrinsic_charge_e": -0.46}], "angles_degrees": {"N–Si–N": [106, 110, 115], "N–Si–O": [104, 108, 115]}, "centre's_charge_e": {"intrinsic": 1.57, "Bader": 3.19}, "dipole_moment_D": 0.54, "highest_filled_level_eV": -5.89, "orbital_gap_eV": 5.59, "zero_point_energy_kJ_per_mol": 959.5, "entropy_at_298_K_J_per_mol_K": 664, "strongest_harmonic_infrared_bands_[cm⁻¹,km/mol]": [[1028, 418], [1071, 475], [2968, 204], [2978, 369], [3013, 319]], "atoms_Å": "Si 0.000 0.000 0.000; C -1.913 -0.454 1.959; N -1.217 -0.919 0.787; C -1.426 -2.318 0.522; H -1.727 0.608 2.116; H -1.600 -0.992 2.866; H -2.997 -0.596 1.859; H -2.492 -2.537 0.377; H -1.073 -2.952 1.348; H -0.895 -2.617 -0.381; C -0.567 -0.693 -2.584; N 0.387 -0.715 -1.507; C 1.502 -1.591 -1.741; H -0.091 -0.391 -3.526; H -1.367 0.020 -2.376; H -1.032 -1.676 -2.752; H 1.190 -2.641 -1.857; H 2.035 -1.310 -2.658; H 2.207 -1.535 -0.913; C 0.270 2.723 -0.270; N -0.613 1.596 -0.097; C -1.989 1.913 -0.371; H 0.229 3.123 -1.294; H 0.000 3.540 0.412; H 1.300 2.437 -0.062; H -2.615 1.028 -0.260; H -2.127 2.300 -1.392; H -2.363 2.682 0.317; C 3.908 0.190 2.124; Si 2.067 -0.048 2.301; C 1.692 -1.740 2.998; C 1.342 1.281 3.394; O 1.427 0.069 0.793; H 4.411 0.119 3.091; H 4.134 1.169 1.698; H 4.336 -0.569 1.465; H 2.131 -1.866 3.991; H 2.093 -2.523 2.351; H 0.615 -1.896 3.085; H 1.509 2.271 2.963; H 0.266 1.147 3.518; H 1.798 1.266 4.387"}}, {"species": "Si(NMe2)3", "name": "tris(dimethylamido)silicon", "formula": "C6H18N3Si", "spin": "doublet", "⟨S²⟩_in_ωB97M-V": 0.752, "starts_relaxed": {"by the learned potential": 32, "by DFT, until clearly higher": 1}, "in_PBE0-D3(BJ)": {"bonds_to_the_centre": [{"ligand": "NMe2", "count": 3, "distances_Å": {"Si–N": 1.728}, "bond_order": 0.89, "relaxed_force_constant_N_per_m": 370, "ligand's_intrinsic_charge_e": -0.33}], "angles_degrees": {"N–Si–N": [108, 110]}, "centre's_charge_e": {"intrinsic": 1.02, "Bader": 2.32}, "centre's_intrinsic_spin_population": 0.68, "dipole_moment_D": 0.96, "highest_filled_level_eV": -4.45, "orbital_gap_eV": 3.3, "zero_point_energy_kJ_per_mol": 650.1, "entropy_at_298_K_J_per_mol_K": 510, "strongest_harmonic_infrared_bands_[cm⁻¹,km/mol]": [[1016, 439], [1243, 182], [1325, 171], [2982, 630], [3016, 274]], "atoms_Å": "Si 0.000 0.000 0.000; C -2.294 -1.256 -1.024; N -1.234 -1.208 -0.052; C -1.082 -2.426 0.703; H -3.261 -1.434 -0.537; H -2.355 -0.309 -1.560; H -2.146 -2.060 -1.758; H -0.238 -2.343 1.391; H -0.901 -3.293 0.054; H -1.980 -2.638 1.297; C 0.064 0.941 -2.590; N -0.280 1.191 -1.214; C -0.769 2.521 -0.964; H -0.813 1.019 -3.247; H 0.477 -0.064 -2.700; H 0.816 1.653 -2.955; H -0.973 2.652 0.098; H -1.700 2.715 -1.516; H -0.042 3.284 -1.272; C 1.098 1.516 2.009; N -0.021 0.727 1.562; C -1.047 0.552 2.556; H 1.855 1.578 1.225; H 1.572 1.080 2.899; H 0.791 2.539 2.265; H -0.662 0.051 3.454; H -1.862 -0.047 2.151; H -1.459 1.520 2.874"}}, {"species": "OSiMe3", "name": "trimethylsiloxyl radical", "formula": "C3H9OSi", "smiles": "C[Si](C)(C)[O]", "spin": "doublet", "⟨S²⟩_in_ωB97M-V": 0.754}], "run_times": ["search over shapes, conformers and spins, with the learned potential OrbMol-v2, 3 runs (14 to 42 atoms): 21 to 348 s each on 4 vCPUs (AMD EPYC).", "PBE0-D3(BJ) relaxations and vibrations, in the DFT code, 2 runs (28 to 42 atoms): 95 to 419 s each on 16 vCPUs (AMD EPYC).", "single points in four functionals, with PBE0's charges and bond orders, in the DFT code, 2 runs (28 to 42 atoms): 55 to 354 s each on 16 vCPUs (AMD EPYC).", "PBE0-D3(BJ) relaxations and vibrations, in the DFT code (14 atoms): 65 s on 4 vCPUs (AMD EPYC).", "single points in four functionals, with PBE0's charges and bond orders, in the DFT code (14 atoms): 90 s on 4 vCPUs (AMD EPYC).", "CCSD(T) in a triple-zeta basis, and MP2 in a quadruple-zeta one, in the DFT code, 2 runs (28 to 42 atoms): 60 to 110 s each on one H200.", "CCSD(T) in a triple-zeta basis, and MP2 in a quadruple-zeta one, in the DFT code (14 atoms): 172 s on 16 vCPUs (AMD EPYC).", "PBE0-D3(BJ) single points of the two unrelaxed fragments, in the DFT code (28 atoms): 17 s on 16 vCPUs (Intel Xeon)."]}